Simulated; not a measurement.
{"formula": "Zr4Ir2In5", "space_group": "P2/m", "property": "relaxed structure and formation energy", "method": {"name": "r²SCAN", "program": "dft", "known_error": "On alloys and other crystals with few anions or none in our tests, it missed measured formation enthalpies by 0.05 eV per atom and volumes by 1.5% on average. Its competing phases and elements may have used any of our builds. Put on one zero, their energies agreed within 0.13 meV per atom in nine of ten, but about one magnetic run in fifty ended in another state."}, "notes": ["A learned potential took the relaxation's first steps, and DFT finished it. No distortion of lower symmetry was looked for, except any that an order of spins or orbitals brings, so the crystal may be unstable against one.", "The values with spin–orbit coupling rest on a further run, with no atom moved. All the others leave it out.", "The hull is built from a list of measured and predicted phases of these elements, in the same method. Most of those were relaxed by a learned potential and then loosely by DFT, which in a few left the potential's cell as it was.", "In our tests the cohesive energies of 22 transition metals missed by 0.4 eV per atom on average, and a compound carries its elements' errors in proportion.", "The states at the Fermi level are averaged over about 0.1 eV.", "A label such as Zr1 counts that element's sites, in the structure's order.", "The formation energy is relative to ω-Zr (lower in r²SCAN than its usual form), fcc Ir and tetragonal In.", "Our list of phases has no other structure of this formula, so none was compared."], "values": {"formation_energy_eV_per_atom": -0.611, "energy_above_hull_meV_per_atom": 31, "cohesive_energy_eV_per_atom": 5.07, "band_gap_eV": 0.0, "states_at_fermi_level_per_eV_per_atom": 0.36, "unenhanced_sommerfeld_coefficient_mJ_per_K2_per_mol_of_atoms": 0.85, "density_g_per_cm3": 9.37, "volume_Å3_per_atom": 21.32, "magnetic_order": "none", "formation_energy_with_spin_orbit_eV_per_atom": -0.612, "band_gap_with_spin_orbit_eV": 0.0, "states_at_fermi_level_with_spin_orbit_per_eV_per_atom": 0.37, "dimensions_of_bonding": 3, "is_polar": false, "nearest_neighbours_Å": {"Zr–Ir": 2.69, "Ir–In": 2.85, "In–In": 2.97}, "neighbours": {"Zr1": "4 Ir (2 at 2.76 and 2 at 2.83 Å), 6 In (2 at 3.19, 2 at 3.23 and 2 at 3.25 Å) and 3 Zr (2 at 3.31 and 1 at 3.52 Å)", "Zr2": "2 Ir at 2.69 Å (76° apart), 8 In at 3.10 to 3.25 Å and 2 Zr at 3.31 Å", "Ir": "6 Zr (2 at 2.69, 2 at 2.76 and 2 at 2.83 Å), 1 Ir at 2.80 Å and 2 In at 2.85 and 2.89 Å", "In1": "6 In (2 at 2.97, 2 at 3.06 and 2 at 3.31 Å) and 4 Zr at 3.13 Å", "In2": "1 Ir at 2.89 Å, 5 In at 3.06 to 3.33 Å and 6 Zr (2 at 3.19 and 4 at 3.25 Å)", "In3": "1 Ir at 2.85 Å, 5 In at 2.97 to 3.47 Å and 6 Zr (2 at 3.10, 2 at 3.17 and 2 at 3.23 Å)"}, "lowest_mixture_of_other_formulas": [{"formula": "Zr3Ir2In3", "space_group": "P-62m", "share_of_atoms": 0.727, "formation_energy_eV_per_atom": -0.732, "structure_is_from": "OQMD"}, {"formula": "ZrIn2", "space_group": "I4_1/amd", "share_of_atoms": 0.273, "formation_energy_eV_per_atom": -0.4, "structure_is_from": "the Materials Project"}], "energy_above_that_mixture_meV_per_atom": 31}, "structure": {"cell": {"a": 7.574, "b": 3.312, "c": 9.373, "beta": 94.11}, "sites": [["Zr", "2m", 0.2862, 0, 0.5626], ["Zr", "2m", 0.3151, 0, 0.1451], ["Ir", "2n", 0.4199, 0.5, 0.3606], ["In", "1b", 0, 0.5, 0], ["In", "2n", 0.0372, 0.5, 0.3268], ["In", "2n", 0.3387, 0.5, 0.859]], "relaxed_in": "r²SCAN", "before_relaxation": {"source": "a calculated one, made by putting other elements into a structure from the Materials Project or the Crystallography Open Database and relaxing it with the learned potential PET-OMat", "space_group": "P2/m", "cell": {"a": 7.61, "b": 3.347, "c": 9.403, "beta": 93.89}, "sites": [["Zr", "2m", 0.2885, 0, 0.565], ["Zr", "2m", 0.3103, 0, 0.1478], ["Ir", "2n", 0.4201, 0.5, 0.3616], ["In", "1b", 0, 0.5, 0], ["In", "2n", 0.0362, 0.5, 0.3307], ["In", "2n", 0.3434, 0.5, 0.8624]]}}, "notes_on_the_results": {"notes": ["The relaxed crystal is itself among the listed phases, one built by analogy with a form of Zr₄Co₂In₅.", "No lower state came from starting with parallel or opposed spins."]}, "run_times": {"relaxation_and_ground_state": ["The learned potential PET-MAD, first guess at the structure, which DFT may not use (11 atoms): 8 s on 4 vCPUs (AMD EPYC).", "r²SCAN single point, 6 runs (11 atoms): from 14 s (140 k-points, light settings) to 18 s (48 k-points, spin-polarised) on 4 vCPUs (AMD EPYC), summing to 95 s.", "r²SCAN single point, 9 runs: from 9 s (11 atoms, 140 k-points, spin-polarised, light settings) to 20 s (22 atoms, 72 k-points, spin-polarised, light settings) on 16 vCPUs (AMD EPYC), summing to 2.1 min.", "r²SCAN relaxation (11 atoms, 160 k-points, 6 steps): 15 s on 16 vCPUs (AMD EPYC).", "r²SCAN single point with band energies (11 atoms, 192 k-points, bands at 289 k-points): 20 s on 16 vCPUs (AMD EPYC).", "r²SCAN single point with density of states (11 atoms, 108 k-points, 864-point k-mesh for the density of states): 14 s on 16 vCPUs (AMD EPYC).", "r²SCAN+SOC single point with density of states (11 atoms, 108 k-points, 864-point k-mesh for the density of states): 57 s on 16 vCPUs (AMD EPYC).", "Together these used 69 vCPU-minutes."]}}